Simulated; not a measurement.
{"formula": "Rb2KCl3", "space_group": "Immm", "property": "Bader charges", "method": {"name": "r²SCAN+rVV10, with Bader's analysis of the density", "program": "our DFT code", "known_error": "In our tests on over 100 crystals, our DFT code's and VASP's mean charges of an element differed by 0.01 e in the median, and by about 0.3 e at most, in perchlorates, where our DFT code's match a calculation with all the electrons."}, "notes": ["A Bader charge is not an oxidation state: in a salt it's usually smaller, and in an alloy it also counts how the atoms share the space.", "Our own script averages the atoms' charges, and gives any maximum of the density on a bond between two like atoms of a non-metal or metalloid to those atoms.", "The remaining notes are on the crystal's structure and ground state.", "The gap of a halide in r²SCAN+rVV10 is typically 25 to 35% too narrow, by our tests."], "structure": {"cell": {"a": 4.547, "b": 6.458, "c": 13.69}, "sites": [["Rb", "4i", 0, 0, 0.3318], ["K", "2a", 0, 0, 0], ["Cl", "2d", 0.5, 0, 0.5], ["Cl", "4j", 0.5, 0, 0.1585]], "relaxed_in": "r²SCAN+rVV10", "starting_structure": "a calculated one from the Alexandria database"}, "values": {"mean_charges_e": {"Rb": 0.85, "K": 0.86, "Cl": -0.85}, "mean_basin_volumes_Å3": {"Rb": 28.5, "K": 22.1, "Cl": 39.8}}, "ground_state": {"method": "r²SCAN+rVV10", "program": "our DFT code", "energy_above_hull_meV_per_atom": 8, "magnetic_order": "none"}, "run_times": {"this_property": ["Our DFT code, r²SCAN+rVV10 single point with Bader charges (6 atoms, 192 k-points): 19 s on 4 vCPUs (Intel Xeon)."]}}